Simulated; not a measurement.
{"formula": "C24H16Cl4Cu2FeN8", "space_group": "P-1", "property": "Bader charges", "method": {"name": "r²SCAN+rVV10, with Bader's analysis of the density", "program": "our DFT code", "known_error": "In our tests on over 100 crystals, our DFT code's and VASP's mean charges of an element differed by 0.01 e in the median, and by about 0.3 e at most, in perchlorates, where our DFT code's match a calculation with all the electrons."}, "notes": ["Sites are numbered by element in the order of the structure's list, and are given only where an element's atoms differ by 0.05 e or more.", "A Bader charge is not an oxidation state: in a salt it's usually smaller, and in an alloy it also counts how the atoms share the space.", "Our own script averages the atoms' charges, and gives any maximum of the density on a bond between two like atoms of a non-metal or metalloid to those atoms.", "The remaining notes are on the crystal's structure and ground state.", "r²SCAN+rVV10 puts Cu's and Ag's filled d levels too high, so such a compound's gap is typically 0.6 to 1.1 eV too narrow, and can close."], "caution": "The crystal's structure or ground state is in some doubt; see the notes after the results.", "structure": {"cell": {"a": 7.585, "b": 8.183, "c": 10.012, "alpha": 92.59, "beta": 90.1, "gamma": 87.82}, "sites": [["Cu", "2i", 0.4836, 0.2939, 0.8181], ["Fe", "1a", 0, 0, 0], ["C", "2i", 0.023, 0.4548, 0.2158], ["C", "2i", 0.0052, 0.6696, 0.8792], ["C", "2i", 0.0555, 0.1313, 0.2723], ["C", "2i", 0.0744, 0.4152, 0.3437], ["C", "2i", 0.0881, 0.2507, 0.3713], ["C", "2i", 0.2754, 0.1882, 0.853], ["C", "2i", 0.3029, 0.8036, 0.1268], ["C", "2i", 0.407, 0.7305, 0.6123], ["C", "2i", 0.4101, 0.5692, 0.6492], ["C", "2i", 0.466, 0.3566, 0.1479], ["C", "2i", 0.4641, 0.8532, 0.7002], ["C", "2i", 0.4728, 0.1925, 0.1764], ["N", "2i", 0.0136, 0.1709, 0.1472], ["N", "2i", 0.1651, 0.1152, 0.902], ["N", "2i", 0.1866, 0.878, 0.079], ["N", "2i", 0.4749, 0.5258, 0.7676], ["H", "2i", -0.0062, 0.4182, 0.8095], ["H", "2i", 0.0433, 0.6443, 0.9803], ["H", "2i", 0.067, 0.0025, 0.2917], ["H", "2i", 0.1038, 0.5095, 0.4187], ["H", "2i", 0.3607, 0.4726, 0.5834], ["H", "2i", 0.4101, 0.3966, 0.0544], ["H", "2i", 0.4265, 0.1021, 0.1036], ["H", "2i", 0.46, 0.9799, 0.6732], ["Cl", "2i", 0.1516, 0.1938, 0.5294], ["Cl", "2i", 0.3339, 0.7747, 0.4533]], "relaxed_in": "r²SCAN+rVV10", "starting_structure": "a measured one from the Crystallography Open Database"}, "values": {"mean_charges_e": {"Cu": 0.66, "Fe": 1.41, "C": 0.31, "N": -1.37, "H": 0.1, "Cl": -0.23}, "charges_of_unlike_sites_e": {"C1": -0.01, "C2": 0.52, "C3": 0.58, "C4": 0.0, "C5": 0.05, "C6": 0.73, "C7": 0.73, "C8": 0.04, "C9": 0.58, "C10": 0.52, "C11": 0.02, "C12": 0.01, "N1": -1.26, "N2": -1.45, "N3": -1.45, "N4": -1.32, "H1": 0.1, "H2": 0.1, "H3": 0.13, "H4": 0.09, "H5": 0.09, "H6": 0.07, "H7": 0.13, "H8": 0.11}, "mean_basin_volumes_Å3": {"Cu": 14.7, "Fe": 7.6, "C": 10.8, "N": 14.6, "H": 5.8, "Cl": 28.6}}, "ground_state": {"method": "r²SCAN+rVV10", "program": "our DFT code", "energy_above_hull_meV_per_atom": 336, "magnetic_order": "none"}, "notes_on_the_results": {"notes": ["The remaining notes are on the crystal's structure and ground state.", "Its volume ends 12% smaller and its cell's a ends 8% shorter than in the measured structure from which it began. The calculation leaves out thermal and zero-point expansion.", "An atom of Fe has a shortest bond of 1.89 Å, against 2.14 in the starting structure. So it may have ended in a lower spin state than the real crystal's, and then the structure, moments and gap aren't the real one's."]}, "run_times": {"this_property": ["Our DFT code, r²SCAN+rVV10 single point with Bader charges (55 atoms, 64 k-points): 51 s on 16 vCPUs (AMD EPYC)."]}}